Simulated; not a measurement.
{"formula": "Y3Pd5Ga6", "space_group": "Pmmn", "property": "Bader charges", "method": {"name": "r²SCAN, with Bader's analysis of the density", "program": "our DFT code", "known_error": "In our tests on over 100 crystals, our DFT code's and VASP's mean charges of an element differed by 0.01 e in the median, and by about 0.3 e at most, in perchlorates, where our DFT code's match a calculation with all the electrons."}, "notes": ["Sites are numbered by element in the order of the structure's list, and are given only where an element's atoms differ by 0.05 e or more.", "A Bader charge is not an oxidation state: in a salt it's usually smaller, and in an alloy it also counts how the atoms share the space.", "Our own script averages the atoms' charges, and gives any maximum of the density on a bond between two like atoms of a non-metal or metalloid to those atoms.", "Electrons between the atoms, as in an electride, count as an atom's unless the density has a maximum there."], "values": {"mean_charges_e": {"Y": 1.74, "Pd": -1.08, "Ga": 0.03}, "charges_of_unlike_sites_e": {"Y1": 1.8, "Y2": 1.71, "Pd1": -0.84, "Pd2": -0.99, "Pd3": -1.28, "Ga1": 0.08, "Ga2": 0.14, "Ga3": -0.02, "Ga4": 0.0}, "mean_basin_volumes_Å3": {"Y": 15.3, "Pd": 21.4, "Ga": 16.3}}, "structure": {"origin_choice": 2, "cell": {"a": 4.278, "b": 12.707, "c": 9.231}, "sites": [["Y", "2a", 0.25, 0.25, 0.2461], ["Y", "4e", 0.25, 0.552, 0.2522], ["Pd", "2a", 0.25, 0.25, 0.7097], ["Pd", "4e", 0.25, 0.1336, 0.9677], ["Pd", "4e", 0.25, 0.5922, 0.6316], ["Ga", "2b", 0.25, 0.75, 0.0782], ["Ga", "2b", 0.25, 0.75, 0.4608], ["Ga", "4e", 0.25, 0.0988, 0.5195], ["Ga", "4e", 0.25, 0.5719, 0.9079]], "relaxed_in": "r²SCAN", "starting_structure": "a calculated one from the Alexandria database"}, "ground_state": {"method": "r²SCAN", "program": "our DFT code", "energy_above_hull_meV_per_atom": 8, "magnetic_order": "none"}, "run_times": {"this_property": ["Our DFT code, r²SCAN single point with Bader charges (28 atoms, 192 k-points): 83 s on 16 vCPUs (Intel Xeon)."]}}